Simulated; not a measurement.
{"formula": "MnMoSe4", "space_group": "Cm", "property": "relaxed structure and formation energy", "method": {"name": "r²SCAN+rVV10", "program": "dft", "known_error": "On layered crystals in our tests, it missed measured formation enthalpies by 0.08 eV per atom and volumes by 1.9% on average. Its competing phases and elements may have used any of our builds. Put on one zero, their energies agreed within 0.13 meV per atom in nine of ten, but about one magnetic run in fifty ended in another state."}, "notes": ["A learned potential took the relaxation's first steps, and DFT finished it. No distortion of lower symmetry was looked for, except any that an order of spins or orbitals brings, so the crystal may be unstable against one.", "The hull is built from a list of measured and predicted phases of these elements, in the same method. Most of those were relaxed by a learned potential and then loosely by DFT, which in a few left the potential's cell as it was.", "In our tests the cohesive energies of 22 transition metals missed by 0.4 eV per atom on average, and a compound carries its elements' errors in proportion.", "A label such as Se1 counts that element's sites, in the structure's order.", "The formation energy is relative to antiferromagnetic δ-Mn (lower in r²SCAN+rVV10 than its usual form), bcc Mo and trigonal Se.", "Our list of phases has no other structure of this formula, so none was compared.", "Its gap is called direct or indirect in the zone of the magnetic cell, which is twice as large as the crystal's primitive cell and folds its bands.", "r²SCAN+rVV10 can choose the wrong magnetic order, or give one to a crystal that really has none."], "caution": "Some of these results are doubtful; see the notes after them.", "structure": {"cell": {"a": 13.522, "b": 3.405, "c": 6.005, "beta": 114.5}, "sites": [["Mn", "2a", 0, 0, 0], ["Mo", "2a", 0.495, 0, 0.5567], ["Se", "2a", 0.111, 0, 0.452], ["Se", "2a", 0.3868, 0, 0.0783], ["Se", "2a", 0.631, 0, 0.9896], ["Se", "2a", 0.8607, 0, 0.5756]], "relaxed_in": "r²SCAN+rVV10", "before_relaxation": {"source": "a calculated one from the Alexandria database", "space_group": "Cm", "cell": {"a": 14.595, "b": 3.282, "c": 5.86, "beta": 104.51}, "sites": [["Mn", "2a", 0, 0, 0], ["Mo", "2a", 0.4898, 0, 0.6049], ["Se", "2a", 0.0916, 0, 0.4208], ["Se", "2a", 0.4027, 0, 0.1534], ["Se", "2a", 0.6189, 0, 0.967], ["Se", "2a", 0.8673, 0, 0.6572]]}}, "values": {"formation_energy_eV_per_atom": -0.562, "energy_above_hull_meV_per_atom": 158, "cohesive_energy_eV_per_atom": 3.94, "band_gap_eV": 0.06, "gap_is_direct": false, "least_direct_gap_eV": 0.1, "density_g_per_cm3": 6.16, "volume_Å3_per_atom": 20.96, "magnetic_order": "antiferromagnetic", "kind_of_order_is_decided_in_this_method": true, "net_moment_μB_per_formula_unit": 0.0, "dimensions_of_bonding": 2, "is_polar": true, "nearest_neighbours_Å": {"Mn–Se": 2.46, "Mo–Se": 2.49}, "neighbours": {"Mn": "6 Se (3 at 2.46, 2 at 2.48 and 1 at 2.50 Å) and 2 Mo at 3.14 Å [MnSe₆ octahedron, angles 85 to 103°]", "Mo": "6 Se at 2.49 to 2.63 Å and 2 Mn at 3.14 Å [MoSe₆ octahedron, angles 81 to 101°]", "Se1": "1 Mn at 2.50 Å and 2 Mo at 2.56 Å", "Se2": "2 Mn at 2.46 Å and 1 Mo at 2.63 Å", "Se3": "2 Mn at 2.48 Å and 1 Mo at 2.49 Å", "Se4": "1 Mn at 2.46 Å and 2 Mo at 2.53 Å"}, "shortest_distances_of_other_pairs_Å": {"Mn–Mn": 3.4, "Mo–Mo": 3.4}, "lowest_mixture_of_other_formulas": [{"formula": "MnSe2", "space_group": "P-3m1", "share_of_atoms": 0.5, "formation_energy_eV_per_atom": -0.685, "structure_is_by_analogy": true}, {"formula": "MoSe2", "space_group": "R3m", "share_of_atoms": 0.5, "formation_energy_eV_per_atom": -0.754, "structure_is_from": "the Materials Project"}], "energy_above_that_mixture_meV_per_atom": 158}, "notes_on_the_results": {"notes": ["The crystal's relaxation moved far from the starting structure.", "Through its 6 Se, Mn shares edges with 2 Mn and 4 Mo. Through its 6 Se, Mo shares edges with 4 Mn and 2 Mo.", "The strongest bonds, judged by their lengths, form layers, and the shortest contact between those is Se–Se at 3.57 Å.", "The MnSe₂ in the mixture lies 50 meV per atom below a measured form, which is in space group Pa-3 (COD 1010097).", "Calculated moments can open a gap as narrow as this crystal's in one that is really a metal, as r²SCAN's do in TaSe₂, though a real gap may also be wider."]}, "run_times": {"relaxation_and_ground_state": ["The learned potential PET-OMat, first guess at the structure, which DFT may not use (6 atoms): 14 s on 4 vCPUs (AMD EPYC).", "r²SCAN+rVV10 single point (6 atoms, 80 k-points, spin-polarised): 60 s on 4 vCPUs (AMD EPYC).", "r²SCAN+rVV10 single point, 7 runs (6 atoms, spin-polarised, light settings): from 33 s to 49 s (both of those: 384 k-points) on 16 vCPUs (AMD EPYC), summing to 4.9 min.", "r²SCAN+rVV10 relaxation, 8 runs (spin-polarised): from 26 s (12 atoms, 80 k-points, 8 steps) to 2.0 min (24 atoms, 42 k-points, 9 steps) on 16 vCPUs (AMD EPYC), summing to 7.4 min.", "r²SCAN+rVV10 single point (6 atoms, 384 k-points, light settings): 18 s on 4 vCPUs (AMD EPYC).", "r²SCAN+rVV10 single point, 17 runs (spin-polarised, light settings): from 11 s (6 atoms, 384 k-points) to 82 s (24 atoms, 120 k-points) on 16 vCPUs, summing to 7.2 min.", "r²SCAN+rVV10 single point with band energies, 4 runs (12 atoms, 240 k-points, spin-polarised): from 22 s (bands at 15 k-points) to 55 s (bands at 193 k-points) on 16 vCPUs (AMD EPYC), summing to 2.1 min.", "Together these used 5.9 vCPU-hours."]}}